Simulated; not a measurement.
{"formula": "La6AuIn5", "space_group": "Immm", "property": "magnetic ground state among collinear orders", "method": {"name": "r²SCAN", "program": "dft", "known_error": "On metals with no moment on V to Ni or in an f shell in our tests, it told rightly whether a magnet has a net moment or is an antiferromagnet in 4 of 7, gave moments to 7 of 18 that have no magnetic order, and made weak magnets' moments several times too large. Its competing phases and elements may have used any of our builds. Put on one zero, their energies agreed within 0.13 meV per atom in nine of ten, but about one magnetic run in fifty ended in another state."}, "notes": ["The moments are spins alone, and a site's is that within a sphere whose radius is about 0.4 of its atom's shortest bond.", "A label such as La1 counts that element's sites, in the structure's order.", "The values with spin–orbit coupling rest on a further run, with no atom moved and the spins started along c. All the others leave it out.", "The polarisation is averaged over about 0.1 eV."], "caution": "Some of these results are doubtful; see the notes after them.", "values": {"magnetic_order": "ferromagnetic", "kind_of_order_is_decided_in_this_method": false, "net_moment_μB_per_formula_unit": 1.19, "magnetisation_T": 0.038, "site_moments_μB": {"La1": 0.11, "La2": 0.08, "Au": 0.05}, "spin_polarisation_at_fermi_level_percent": 2, "with_spin_orbit": {"net_spin_moment_μB_per_formula_unit": 0.09}, "without_it_on_the_same_k_points": {"net_spin_moment_μB_per_formula_unit": 0.79}, "list_of_orders": [{"order": "parallel spins", "energy_meV_per_magnetic_atom": 0}, {"order": "no moments", "energy_meV_per_magnetic_atom": 0.6}]}, "structure": {"cell": {"a": 5.507, "b": 8.008, "c": 16.561}, "sites": [["La", "4g", 0, 0.2374, 0], ["La", "8l", 0, 0.2571, 0.339], ["Au", "2b", 0, 0.5, 0.5], ["In", "2c", 0.5, 0.5, 0], ["In", "4i", 0, 0, 0.1743], ["In", "4j", 0.5, 0, 0.3345]], "relaxed_in": "r²SCAN", "starting_structure": "a calculated one from the Alexandria database"}, "ground_state": {"method": "r²SCAN", "program": "dft", "energy_above_hull_meV_per_atom": 52}, "notes_on_the_results": {"notes": ["By their coarse meshes of k-points, the list's energies can be several meV off.", "The magnetic order is undecided, since the lowest states are too close to rank with confidence. One of them has no moments, and the values are for another. DFT often gives a metal weak moments that the real one lacks, so this one's may not be real.", "No state is clearly lower than this one, of those found from seven collinear starts. The list's distances and energies, per La, are from rougher runs with fewer k-points, on the structure relaxed from parallel spins. With the full k-points, and relaxed only where that promised a gain, the best other state lies 1.2 meV per La higher. One rougher run, whose opposed spins are slight within the atomic spheres, ended 1.2 meV per La below parallel spins, and isn't counted among the other states.", "Its states at the Fermi level have no value with spin–orbit coupling, since the ground state and the further runs with it and without it don't all have the same net moment, which may or may not be the coupling's doing."]}}